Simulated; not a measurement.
{"formula": "Ga7AlP8", "space_group": "F-43m", "property": "shifts of the vibrations at Γ with pressure", "method": {"name": "harmonic modes at Γ, from force constants by perturbation theory in r²SCAN, in cells with 2% less and more volume, with the shape and atoms relaxed", "program": "The DFT code, with our own scripts for the modes and their slopes", "known_error": "In our tests on 14 insulators without moments, half of 62 measured slopes, all under 10 cm⁻¹ per GPa, were met within 0.4, and nine in ten within 1.1."}, "notes": ["A Grüneisen parameter is −d ln ν/d ln V, and a slope is that times the frequency over the bulk modulus, both at zero pressure and 0 K.", "In our tests, two codes' Grüneisen parameters differed by up to 0.15 for lines above 170 cm⁻¹, and mostly by up to 0.4 for those from 90 to 150, and none under 90 was compared. For a line near 90 cm⁻¹ that pressure softens fast, they were −5.9 and −4.4.", "Polar modes are taken at their transverse frequencies.", "The remaining notes are on the crystal's structure and ground state.", "The gap in r²SCAN is typically 20 to 30% too narrow, by our tests."], "structure": {"cell": {"a": 10.912}, "sites": [["Ga", "4a", 0, 0, 0], ["Ga", "24g", 0.0001, 0.25, 0.25], ["Al", "4b", 0.5, 0.5, 0.5], ["P", "16e", 0.375, 0.375, 0.375], ["P", "16e", 0.875, 0.875, 0.875]], "relaxed_in": "r²SCAN", "starting_structure": "an ordered model of a disordered alloy, made by putting other elements into a structure from the Materials Project or the Crystallography Open Database and relaxing it with the learned potential PET-OMat"}, "values": {"highest_mode_slope_cm-1_per_GPa": 6.8, "highest_mode_gruneisen_parameter": 1.37, "least_gruneisen_parameter_of_modes_from_50_cm-1": -1.0, "modes": [{"frequency_cm-1": 83, "symmetry": "T1", "allowed_in": "neither Raman nor infrared", "gruneisen_parameter": -1.0, "slope_cm-1_per_GPa": -1.0, "kinetic_energy_and_motion": "Ga 74%, P 26%"}, {"frequency_cm-1": 85, "symmetry": "E", "allowed_in": "Raman", "gruneisen_parameter": -0.9, "slope_cm-1_per_GPa": -0.9, "kinetic_energy_and_motion": "Ga 74%, P 26%"}, {"frequency_cm-1": 90, "symmetry": "T2", "allowed_in": "Raman and infrared", "gruneisen_parameter": -0.9, "slope_cm-1_per_GPa": -0.9, "kinetic_energy_and_motion": "Ga 66%, P 28%"}, {"frequency_cm-1": 108, "symmetry": "T1", "allowed_in": "neither Raman nor infrared", "gruneisen_parameter": -0.8, "slope_cm-1_per_GPa": -0.9, "kinetic_energy_and_motion": "Ga 81%, P 19%"}, {"frequency_cm-1": 122, "symmetry": "T2", "allowed_in": "Raman and infrared", "gruneisen_parameter": -0.8, "slope_cm-1_per_GPa": -1.1, "kinetic_energy_and_motion": "Ga 56%, P 27%, Al 17%"}, {"frequency_cm-1": 233, "symmetry": "A1", "allowed_in": "Raman", "gruneisen_parameter": 0.89, "slope_cm-1_per_GPa": 2.4, "kinetic_energy_and_motion": "Ga 99%"}, {"frequency_cm-1": 241, "symmetry": "T2", "allowed_in": "Raman and infrared", "gruneisen_parameter": 0.89, "slope_cm-1_per_GPa": 2.4, "kinetic_energy_and_motion": "Ga 96%"}, {"frequency_cm-1": 277, "symmetry": "T2", "allowed_in": "Raman and infrared", "gruneisen_parameter": 0.88, "slope_cm-1_per_GPa": 2.8, "kinetic_energy_and_motion": "Ga 65%, P 18%, Al 17%"}, {"frequency_cm-1": 353, "symmetry": "T1", "allowed_in": "neither Raman nor infrared", "gruneisen_parameter": 1.45, "slope_cm-1_per_GPa": 5.8, "kinetic_energy_and_motion": "P 77%, Ga 23%; stretches Ga–P"}, {"frequency_cm-1": 354, "symmetry": "E", "allowed_in": "Raman", "gruneisen_parameter": 1.4, "slope_cm-1_per_GPa": 5.6, "kinetic_energy_and_motion": "P 75%, Ga 25%; stretches Ga–P"}, {"frequency_cm-1": 355, "symmetry": "T2", "allowed_in": "Raman and infrared", "gruneisen_parameter": 1.45, "slope_cm-1_per_GPa": 5.8, "kinetic_energy_and_motion": "P 79%, Ga 21%; stretches Ga–P"}, {"frequency_cm-1": 356, "symmetry": "T1", "allowed_in": "neither Raman nor infrared", "gruneisen_parameter": 1.46, "slope_cm-1_per_GPa": 5.9, "kinetic_energy_and_motion": "P 78%, Ga 22%; stretches Ga–P"}, {"frequency_cm-1": 357, "symmetry": "T2", "allowed_in": "Raman and infrared", "gruneisen_parameter": 1.29, "slope_cm-1_per_GPa": 5.2, "kinetic_energy_and_motion": "P 71%, Ga 29%; stretches Ga–P"}, {"frequency_cm-1": 366, "symmetry": "E", "allowed_in": "Raman", "gruneisen_parameter": 1.19, "slope_cm-1_per_GPa": 4.9, "kinetic_energy_and_motion": "P 99%; stretches Ga–P"}, {"frequency_cm-1": 369, "symmetry": "A1", "allowed_in": "Raman", "gruneisen_parameter": 1.2, "slope_cm-1_per_GPa": 5.0, "kinetic_energy_and_motion": "P 100%; stretches Ga–P"}, {"frequency_cm-1": 369, "symmetry": "T2", "allowed_in": "Raman and infrared", "gruneisen_parameter": 1.25, "slope_cm-1_per_GPa": 5.2, "kinetic_energy_and_motion": "P 98%; stretches Ga–P"}, {"frequency_cm-1": 377, "symmetry": "A1", "allowed_in": "Raman", "gruneisen_parameter": 1.14, "slope_cm-1_per_GPa": 4.9, "kinetic_energy_and_motion": "P 99%"}, {"frequency_cm-1": 435, "symmetry": "T2", "allowed_in": "Raman and infrared", "gruneisen_parameter": 1.37, "slope_cm-1_per_GPa": 6.8, "kinetic_energy_and_motion": "Al 55%, P 44%; stretches Al–P"}], "bulk_modulus_GPa": 88}, "ground_state": {"method": "r²SCAN", "program": "dft", "energy_above_hull_meV_per_atom": 2, "magnetic_order": "none"}, "notes_on_the_results": {"notes": ["A separate calculation of its harmonic spectrum, by frozen waves, found no imaginary mode at its own wavevectors."]}, "run_times": {"this_property": ["r²SCAN relaxation in a fixed cell, 3 runs (16 atoms, 5×5×5 k-mesh): from 7 s (1 step) to 9 s (3 steps) on 16 vCPUs (AMD EPYC), summing to 25 s.", "r²SCAN DFPT Γ-point phonons with their ground state, 3 runs (16 atoms, 4×4×4 k-mesh): 35 to 38 s each on 16 vCPUs (AMD EPYC), summing to 1.8 min.", "Together these used 36 vCPU-minutes."]}}